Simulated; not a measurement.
{"fragment": "CH3C(C)C(CH2)CH3", "formula": "C6H8", "face": "Ru(0001)", "about": "Part of a network of reactions for the thermal atomic layer deposition of Ru on itself. The slab was cut from the crystal at rev-vdW-DF2's lattice (a = 2.711, c = 4.276 Å), and is 6.4 Å thick, with its lowest 50% of atoms held. In rev-vdW-DF2's tests of this slab with Cl, CO and an adatom, a finer k-mesh than the energies' moved an energy of adsorption by up to 0.01 eV (0.5%), a wider cell (where the site was the same) by 0.01 eV (0.6%), and more held layers by 0.07 eV (3.3%), where the percentages are of those energies' mean size.", "method": "Plane-wave PAW DFT. rev-vdW-DF2 made the structures and vibrations, from starts that learned potentials proposed, and r²SCAN+rVV10, optB88-vdW and RPBE are single points on those structures. optB88-vdW is close kin to rev-vdW-DF2, so their agreement shows little, and RPBE has no dispersion, so it binds large fragments too weakly. A star marks what is adsorbed. Each fragment is alone in its cell on a clean face, where a film that grows is crowded and rough. Energies are electronic, with no zero-point energy unless they say so. The slab is Ru64, with its lowest 32 atoms held, in a cell of 1.02 nm² by 25 Å, with a dipole correction. Its k-mesh is 2×2 shifted for structures and 3×3 shifted for energies, which are extrapolated from a Gaussian smearing of 0.2 eV. Each energy had a search for lower electronic states. rev-vdW-DF2's also tested for a magnet, and the other methods have spin only where it found one. Free molecules and solids were relaxed in rev-vdW-DF2 too, in cells and meshes of their own, and each method has one cutoff for them and the slab. Atoms count as bonded within 1.22 times the sum of their covalent radii plus 0.1 Å, and hollows of different stacking aren't told apart. Wavenumbers are with the slab held still, so by the reduced mass the stretch of a bond to one of its atoms is too low, by up to about half where that atom is much the lighter.", "search": "The learned potential PET-MAD relaxed 64 starts, which were made by docking it at random sites. It then tried 32 changes to the lowest. Another learned potential relaxed 96 more starts. DFT relaxed 4 of the proposed structures.", "known_errors": ["Against 9 binding energies of H, O and small molecules on Ru, Rh and Ir, derived from measurements, the mean absolute error was 0.33 eV (29% of the mean size) in rev-vdW-DF2, 0.49 (43%) in r²SCAN+rVV10, 0.33 (29%) in optB88-vdW and 0.29 (25%) in RPBE. In rev-vdW-DF2, all of them were too strong. RPBE's error is mostly that of NH₃ and two alkanes, which it binds too weakly or not at all. In rev-vdW-DF2, 7 differences between them of over 0.2 eV (0.61 on average) were 25% off, and 100% had the right sign. So rev-vdW-DF2 missed our pass mark (0.2 eV and 25%, with differences under 50% off and 85% right in sign). Trends between faces are barely tested. No measured case had a halogen, a precursor or a large ligand, or was on Mo or a compound.", "A random 75 early fragments were searched again, about three times as hard and from another seed. In rev-vdW-DF2 that found a state over 0.1 eV lower (3% of a mean formation energy) in 6 of them, by at most 0.8 eV. The larger ones among them had had about 50 to 65 starts on PET-MAD, where later ones have 112."], "formation_energy_eV": {"reaction": "6 CH4(g) → CH3C(C)C(CH2)CH3* + 8 H2(g)", "rev-vdW-DF2": 3.75, "r²SCAN+rVV10": 4.18, "optB88-vdW": 3.9, "RPBE": 6.05, "range": "2.30 eV, 51% of their mean size (0.43 eV without RPBE)", "signs": "agree"}, "in_rev-vdW-DF2": {"bonded": "C to 3 Ru; C to 1 Ru (×2); C to 2 Ru; H to 1 Ru", "bonds_to_the_slab_Å": {"C1–Ru(s)": [2.0, 2.02, 2.08], "C2–Ru(s)": [2.19], "C7–Ru(s)": [2.21], "C8–Ru(s)": [2.2, 2.4], "H9–Ru(s)": [1.99]}, "own_bonds_Å": {"C1–C2": 1.43, "C2–C3": 1.51, "C2–C7": 1.52, "C7–C8": 1.45, "C8–H9": 1.14, "C7–C11": 1.51}, "bader_charge_e": -0.72, "bader_charges_e": {"C1": -0.52, "C2": -0.07, "C3": 0.03, "C7": -0.07, "C8": -0.23, "C11": 0.03}, "work_function_eV": {"clean": 5.3, "with_it": 4.53}, "d_band_centre_of_the_bonded_atoms_when_clean_eV": -1.46, "largest_move_of_a_slab_atom_Å": 0.15, "wavenumbers_cm-1": "114 127 138 195 211 226 241 282 311 370 440 459 533 574 580 719 734 894 943 963 997 1000 1060 1078 1181 1238 1270 1341 1347 1356 1413 1420 1425 1427 2476 2898 2909 2971 2976 2999 3006 3011", "poses_and_their_eV_above_it_on_the_structures_mesh": [["C to 3 Ru; C to 1 Ru (×2); C to 2 Ru; H to 1 Ru", 0.0], ["C to 3 Ru; C to 1 Ru (×2)", 0.01], ["C to 3 Ru; C to 1 Ru (×2); C to 2 Ru; H to 1 Ru", 0.02], ["C to 3 Ru; C to 1 Ru (×3)", 0.28]], "structure_Å": "C1 0.00 0.00 1.26; C2 0.33 1.13 2.08; C3 -0.58 1.63 3.18; H4 -0.50 2.73 3.30; H5 -0.31 1.17 4.14; H6 -1.63 1.38 2.96; C7 1.80 1.46 2.19; C8 2.20 2.84 1.95; H9 1.34 3.59 1.98; H10 3.07 3.23 2.48; C11 2.62 0.64 3.17; H12 2.28 0.85 4.20; H13 2.48 -0.44 2.98; H14 3.69 0.87 3.10; Ru(s) -1.47 -0.77 0.11; Ru(s) -0.08 1.64 -0.02; Ru(s) 1.38 -0.80 0.04; Ru(s) 2.62 1.64 0.15; Ru(s) 1.29 3.97 0.03"}, "run_times": ["a search for a fragment's poses with the learned potential PET-MAD (78 atoms): 207 s on 16 vCPUs (AMD EPYC).", "relaxations with a learned potential, and not DFT (78 atoms): 18 s on one shared H100.", "rev-vdW-DF2 relaxation of a slab, 5 runs (64 to 78 atoms): 29 to 269 s each on 16 vCPUs (AMD EPYC).", "rev-vdW-DF2 single point on a slab, with a search for lower electronic states, 4 runs (64 to 78 atoms): 18 to 319 s each on 16 vCPUs (AMD EPYC).", "r²SCAN+rVV10 single point on a slab, with a search for lower electronic states, 2 runs (64 to 78 atoms): 115 to 140 s each on 16 vCPUs (AMD EPYC).", "optB88-vdW single point on a slab, with a search for lower electronic states, 2 runs (64 to 78 atoms): 35 to 47 s each on 16 vCPUs (AMD EPYC).", "RPBE single point on a slab, with a search for lower electronic states, 2 runs (64 to 78 atoms): 31 to 40 s each on 16 vCPUs (AMD EPYC).", "rev-vdW-DF2 force constants of an adsorbate by finite differences in the DFT code, 3 runs (78 atoms): 304 to 387 s each on 16 vCPUs (AMD EPYC)."]}